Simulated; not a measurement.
{"formula": "InAs", "crystal": "InAs", "space_group": "F-43m", "property": "how much a point defect lowers the lattice thermal conductivity", "of": {"defect": "La on In's site", "site": "4a (0, 0, 0)", "charge": 0, "unpaired_electrons": 0, "guest's_distance_from_that_site_in_r²SCAN_Å": 0.0, "masses_amu": {"La": 138.9, "In": 114.8}, "1e20_per_cm3_as_percent_of_the_atoms": 0.29}, "series": ["Defects on In's site in InAs, at a charge of 0, as scatterers of heat", "La on In's site in InAs, at each charge, as a scatterer of heat", "La on In's site in different crystals, at a charge of 0, as a scatterer of heat"], "method": {"programs": "VASP 6.6.1 for the forces, phono3py 4.13 for three-phonon scattering and the Boltzmann equation, FourPhonon 1.3 for four-phonon scattering, and our own scripts for the sum over the three lowest branches, isotope scattering (by Tamura's formula), relaxations, force constants and T-matrix", "steps": ["The defect's spin and starting structure were taken from a separate search of ours in VASP, among several structures.", "It was relaxed in r²SCAN in supercells of 64 and 216 sites, and from r²SCAN's structure in HSE06 and in PBEsol in 64, each at that method's own lattice constants. Since one k-point can distort a defect in the small supercell, r²SCAN relaxed it there with 4 symmetric ones, and the force that one alone then leaves was taken out of the other two methods' relaxations. Its distances and stretching constants are given for the large supercell in r²SCAN, and for the small one in the other two.", "In each of those, force constants were calculated for the guest and its first neighbours, and for any far-moved or spin-bearing atoms and their neighbours, by moves of ±0.02 Å, with symmetry used for equivalent atoms. In r²SCAN's small supercell that was done for the nearest 17 atoms, out to about the second neighbours, and every method takes the outer ones' part from there. HSE06 and PBEsol take the change from the small supercell to the large one from r²SCAN. Further out, to about 12 Å, the change in the force constants comes from the defect's strain and the pure crystal's third-order constants.", "Each phonon's rate of scattering is the T-matrix's, which holds to all orders for one defect in an endless crystal (after Mingo and others, 2010). It's averaged over the defect's orientations, multiplied by the concentration, and added to the phonon's other rates. A rate that is given for a frequency is a weighted mean over the phonons within about 12% of it, each scaled to it as the fourth power (or within about 20% and as the square, for the pure crystal's). So near a sharp resonance it can be far from the rate at that very frequency. Mass and bonds interfere, so their separate parts don't add up to the whole. A resonance here is a frequency at which one scattering channel's phase shift rises through an odd multiple of π/2, where that channel scatters as strongly as it can. It may be sharp or very broad, and is counted only if the shift goes on by at least 0.1π before it falls back. The shifts are found with the crystal's spectrum smoothed over about 0.2% of its highest frequency, so a resonance that needs a sharper feature of that spectrum, such as a flat band's edge, isn't counted. In 200 tests on coarser grids of frequencies and wavevectors, 96% gave the same result within 3%. In the others the lowest resonance moved by up to 60%, or was found on only one grid.", "The pure crystal was relaxed in each method, at 0 K and with no thermal expansion. HSE06's was relaxed in r²SCAN with the hybrid's change in the forces and stress added, as found in a supercell of 64 atoms.", "Its harmonic force constants come from moving each atom by ±0.02 Å, in r²SCAN in a supercell of 216 atoms. HSE06's and PBEsol's are those, plus the method's own difference from r²SCAN in 64 atoms. Each supercell has one k-point, away from Γ, and a cutoff of 420 eV. The host's In has its d shell in the PAW core. The dipoles' long-range part has VASP's Born charges in PBEsol, and the electronic permittivity in HSE06 from our DFT code. It's multiplied by 1.01 in HSE06 and 0.86 in PBEsol, as fitted to their distant force constants.", "Its third- and fourth-order constants were fitted to the forces in small, randomly shaken supercells, in r²SCAN and in PBEsol. HSE06 has no fit of its own. It takes r²SCAN's, with the third order multiplied by 1.03, the ratio of the two methods' cubic forces in one shaken supercell.", "The conductivity is the lattice's alone, with three-phonon, four-phonon and natural isotope scattering, and is a mean over directions unless one is named. Relaxation times were summed over a mesh of 29,791 wavevectors, except in the three lowest branches, which our own script summed over 6,000 distinct ones that crowd towards Γ. There the three- and four-phonon rates are interpolated, with the three-phonon ones near Γ calculated on meshes two and four times as fine. For longer waves than were calculated, both are taken to fall as the square of the frequency. What the full solution of the Boltzmann equation adds to the relaxation times' result was taken from a mesh of 9,261 wavevectors, and the tunnelling between branches was added."], "known_error": "This method missed our pass mark against measurements at 300 K. For 11 impurities that give few free carriers, r²SCAN's added thermal resistivity is typically off by a factor of 1.6, either way, where the mark was 1.5. The worst three are off by 2.5 to 3, and the conductivity itself typically by 22%. Of 21 pairs of their samples that differ clearly, 15 are in the right order. A twelfth impurity gave no result. The change in the force constants is cut off beyond the nearest atoms, in every method alike. Against r²SCAN's own forces for a frozen sound wave, on ten dopants, that put the bonds' part of the scattering off by about 10% in the middle of the acoustic band, and by a typical factor of 1.5 (2.7 at worst) at the lowest frequencies tested, either way. Against published calculations of 12 defects, r²SCAN's added resistivity is within 40% for nine. For three shallow dopants it's about two to four times smaller than theirs, which we haven't explained."}, "results": {"r²SCAN": {"mean_conductivity_at_300_K_W_per_m_K": {"pure": 25.3, "1e17 per cm³": 25.1, "1e18 per cm³": 23.6, "1e19 per cm³": 18.3, "1e20 per cm³": 11.0, "1e21 per cm³": 5.45}, "defects_per_cm3_that_lower_it_by": {"a tenth": 1.7e+18, "half": 5.8e+19}, "with_1e20_defects_per_cm3": {"fall_at_300_K_percent": 56, "added_thermal_resistivity_at_300_K_m_K_per_kW": 51, "conductivity_at_300_K_with_part_of_the_scattering_W_per_m_K": {"the change of mass alone": 24.3, "the change of the bonds alone": 11.2}, "other_conductivities_W_per_m_K": {"at 200 K": {"pure": 42.9, "with_defects": 15.4}, "at 400 K": {"pure": 17.5, "with_defects": 8.6}, "at 600 K": {"pure": 10.3, "with_defects": 5.97}, "with boundaries that limit free paths to 20 nm, at 300 K": {"pure": 3.37, "with_defects": 2.57}, "with boundaries that limit free paths to 100 nm, at 300 K": {"pure": 7.73, "with_defects": 4.54}, "with boundaries that limit free paths to 1000 nm, at 300 K": {"pure": 16.4, "with_defects": 6.9}}, "below_which_half_of_the_heat_is_carried_by_relaxation_times_at_300_K": {"frequency_THz": {"pure": 1.1}, "free_path_nm": {"pure": 420}}, "mean_scattering_rates_of_phonons_at_300_K_per_ns": {"0.5 THz": {"by_the_defects": 1.0, "by_their_mass_alone": 0.003, "by_their_bonds_alone": 0.97, "in_the_pure_crystal": 2.8}, "1 THz": {"by_the_defects": 220, "by_their_mass_alone": 0.1, "by_their_bonds_alone": 190, "in_the_pure_crystal": 5.0}, "1.5 THz": {"by_the_defects": 71, "by_their_mass_alone": 2.4, "by_their_bonds_alone": 71, "in_the_pure_crystal": 29}, "2 THz": {"by_the_defects": 40, "by_their_mass_alone": 1.6, "by_their_bonds_alone": 37, "in_the_pure_crystal": 100}}}, "lowest_resonance": {"frequency_THz": 0.98}, "the_guest's_neighbours": [{"to": "4 As", "distance_Å": 2.89, "stretching_constant_eV_per_Å2": 5.5}], "In's_neighbours_in_the_pure_crystal": [{"to": "4 As", "distance_Å": 2.65, "stretching_constant_eV_per_Å2": 5.2}], "principal_stiffnesses_against_moving_that_atom_alone_eV_per_Å2": {"La": [8.0, 8.0, 8.0], "In in the pure crystal": [8.2, 8.2, 8.2]}}, "HSE06": {"mean_conductivity_at_300_K_W_per_m_K": {"pure": 28.4, "1e17 per cm³": 28.2, "1e18 per cm³": 26.6, "1e19 per cm³": 20.6, "1e20 per cm³": 12.4, "1e21 per cm³": 6.22}, "defects_per_cm3_that_lower_it_by": {"a tenth": 1.8e+18, "half": 5.8e+19}, "with_1e20_defects_per_cm3": {"fall_at_300_K_percent": 56, "added_thermal_resistivity_at_300_K_m_K_per_kW": 45, "conductivity_at_300_K_with_part_of_the_scattering_W_per_m_K": {"the change of mass alone": 27.3, "the change of the bonds alone": 12.6}, "other_conductivities_W_per_m_K": {"at 200 K": {"pure": 47.7, "with_defects": 17.5}, "at 400 K": {"pure": 19.9, "with_defects": 9.72}, "at 600 K": {"pure": 11.9, "with_defects": 6.78}, "with boundaries that limit free paths to 20 nm, at 300 K": {"pure": 3.5, "with_defects": 2.67}, "with boundaries that limit free paths to 100 nm, at 300 K": {"pure": 8.21, "with_defects": 4.87}, "with boundaries that limit free paths to 1000 nm, at 300 K": {"pure": 18.0, "with_defects": 7.64}}, "below_which_half_of_the_heat_is_carried_by_relaxation_times_at_300_K": {"frequency_THz": {"pure": 1.1}, "free_path_nm": {"pure": 470}}, "mean_scattering_rates_of_phonons_at_300_K_per_ns": {"0.5 THz": {"by_the_defects": 0.68, "by_their_mass_alone": 0.0026, "by_their_bonds_alone": 0.65, "in_the_pure_crystal": 2.5}, "1 THz": {"by_the_defects": 140, "by_their_mass_alone": 0.079, "by_their_bonds_alone": 88, "in_the_pure_crystal": 4.1}, "1.5 THz": {"by_the_defects": 81, "by_their_mass_alone": 1.8, "by_their_bonds_alone": 82, "in_the_pure_crystal": 23}, "2 THz": {"by_the_defects": 39, "by_their_mass_alone": 1.9, "by_their_bonds_alone": 37, "in_the_pure_crystal": 88}}}, "lowest_resonance": {"frequency_THz": 1.1}, "the_guest's_neighbours": [{"to": "4 As", "distance_Å": 2.87, "stretching_constant_eV_per_Å2": 5.8}], "In's_neighbours_in_the_pure_crystal": [{"to": "4 As", "distance_Å": 2.65, "stretching_constant_eV_per_Å2": 5.3}], "principal_stiffnesses_against_moving_that_atom_alone_eV_per_Å2": {"La": [8.2, 8.2, 8.2], "In in the pure crystal": [8.4, 8.4, 8.4]}}, "PBEsol": {"mean_conductivity_at_300_K_W_per_m_K": {"pure": 21.6, "1e17 per cm³": 21.4, "1e18 per cm³": 20.1, "1e19 per cm³": 15.8, "1e20 per cm³": 9.33, "1e21 per cm³": 4.45}, "defects_per_cm3_that_lower_it_by": {"a tenth": 1.8e+18, "half": 5.9e+19}, "with_1e20_defects_per_cm3": {"fall_at_300_K_percent": 57, "added_thermal_resistivity_at_300_K_m_K_per_kW": 61, "conductivity_at_300_K_with_part_of_the_scattering_W_per_m_K": {"the change of mass alone": 20.8, "the change of the bonds alone": 9.43}, "other_conductivities_W_per_m_K": {"at 200 K": {"pure": 37.1, "with_defects": 13.1}, "at 400 K": {"pure": 14.6, "with_defects": 7.26}, "at 600 K": {"pure": 8.51, "with_defects": 5.0}, "with boundaries that limit free paths to 20 nm, at 300 K": {"pure": 3.21, "with_defects": 2.42}, "with boundaries that limit free paths to 100 nm, at 300 K": {"pure": 7.06, "with_defects": 4.08}, "with boundaries that limit free paths to 1000 nm, at 300 K": {"pure": 14.2, "with_defects": 5.97}}, "below_which_half_of_the_heat_is_carried_by_relaxation_times_at_300_K": {"frequency_THz": {"pure": 1.0}, "free_path_nm": {"pure": 360}}, "mean_scattering_rates_of_phonons_at_300_K_per_ns": {"0.5 THz": {"by_the_defects": 2.1, "by_their_mass_alone": 0.0037, "by_their_bonds_alone": 2.0, "in_the_pure_crystal": 3.2}, "1 THz": {"by_the_defects": 96, "by_their_mass_alone": 0.15, "by_their_bonds_alone": 130, "in_the_pure_crystal": 7.5}, "1.5 THz": {"by_the_defects": 60, "by_their_mass_alone": 2.7, "by_their_bonds_alone": 60, "in_the_pure_crystal": 40}, "2 THz": {"by_the_defects": 42, "by_their_mass_alone": 1.7, "by_their_bonds_alone": 41, "in_the_pure_crystal": 110}}}, "lowest_resonance": {"frequency_THz": 0.86}, "the_guest's_neighbours": [{"to": "4 As", "distance_Å": 2.86, "stretching_constant_eV_per_Å2": 5.6}], "In's_neighbours_in_the_pure_crystal": [{"to": "4 As", "distance_Å": 2.65, "stretching_constant_eV_per_Å2": 5.2}], "principal_stiffnesses_against_moving_that_atom_alone_eV_per_Å2": {"La": [7.7, 7.7, 7.7], "In in the pure crystal": [7.9, 7.9, 7.9]}}}, "agreement": "At 300 K, 1e20 of these defects per cm³ lower the mean conductivity by 56% in r²SCAN, 56% in HSE06 and 57% in PBEsol. So the methods roughly agree on the added resistivity, whose largest value is 1.34 times the smallest. Beside that of the In that it replaces, the guest's mean stiffness is 2% lower in r²SCAN, 2% lower in HSE06 and 2% lower in PBEsol. In every method the change of the bonds alone scatters more than that of mass. The lowest resonance is at 0.98 THz in r²SCAN, 1.1 THz in HSE06 and 0.86 THz in PBEsol.", "structure": {"host": {"cell_in_Å": {"r²SCAN": {"a": 6.131}, "HSE06": {"a": 6.109}, "PBEsol": {"a": 6.123}}, "sites_in_r²SCAN": [["In", "4a", 0.0, 0.0, 0.0], ["As", "4c", 0.25, 0.25, 0.25]], "starting_structure": "a measured one from the Crystallography Open Database"}, "the_guest's_place_in_r²SCAN_as_fractions_of_the_cell": [0.0, 0.0, 0.0], "nearby_atoms_in_r²SCAN_in_Å_from_the_guest_with_x_along_a_and_y_in_the_plane_of_a_and_b": [["La", 0.0, 0.0, 0.0], ["As", 1.67, 1.67, 1.67], ["As", -1.67, -1.67, 1.67], ["As", -1.67, 1.67, -1.67], ["As", 1.67, -1.67, -1.67], ["In", 3.12, 3.12, 0.02], ["In", -3.12, -3.12, 0.02], ["In", -3.12, 0.02, -3.12], ["In", -0.02, 3.12, -3.12], ["In", 3.12, 0.02, 3.12], ["In", -0.02, -3.12, 3.12], ["In", 3.12, -3.12, -0.02], ["In", 0.02, -3.12, -3.12], ["In", 3.12, -0.02, -3.12], ["In", -3.12, 3.12, -0.02], ["In", -3.12, -0.02, 3.12], ["In", 0.02, 3.12, 3.12]]}, "notes": {"on all the methods": ["These values are for this defect alone, spread at random, with no clusters or precipitates. The higher concentrations may be far more than the crystal can dissolve.", "Spin–orbit coupling is left out.", "In r²SCAN, the added resistivity at 1e20 per cm³ changes by 2.1% without the finest mesh of wavevectors, by relaxation times, and by 1.7% if the second neighbours' own force constants come from the strain alone.", "In the small supercell, one k-point leaves a force of up to 0.11 eV/Å in r²SCAN on the structure that was relaxed with several. So the defect feels its periodic images strongly there, and the other methods' differences from r²SCAN are less sure.", "The pure crystal's band gap closes, or nearly so, at Γ in r²SCAN and PBEsol. The supercells' k-points avoid Γ, and have a gap.", "The pure crystal's own force constants and scattering rates were calculated once beforehand, in 125 core-hours, which the runs below leave out."], "on r²SCAN": ["Left free, it lost some of the symmetry of r²SCAN's structure in the small supercell, but gained under 1 meV by that. The single k-point lacks that symmetry too and is the likely cause, so it was relaxed again with the symmetry held, and that is the structure used."], "on PBEsol": ["Left free, it lost some of the symmetry of r²SCAN's structure in the small supercell, but gained under 1 meV by that. The single k-point lacks that symmetry too and is the likely cause, so it was relaxed again with the symmetry held, and that is the structure used."]}, "run_times": ["r²SCAN relaxation in VASP, 8 runs (64 to 216 atoms): 550 to 1,984 s each on 32 vCPUs (AMD EPYC, Intel Xeon).", "r²SCAN relaxation in VASP (64 atoms): 218 s on 16 vCPUs (AMD EPYC).", "r²SCAN force constants in VASP (64 atoms): 4,697 s on 16 vCPUs (AMD EPYC).", "the change in the force constants, and the supercell's stability, 4 runs: 1 to 2 s each on 4 vCPUs (AMD EPYC, Intel Xeon).", "r²SCAN force constants in VASP, 2 runs (216 atoms): 1,973 to 2,914 s each on 32 vCPUs (Intel Xeon).", "the change in the force constants, matched between the supercells, 3 runs: 1 s each on 4 vCPUs (Intel Xeon).", "the T-matrix, and the Boltzmann equation in phono3py, 3 runs: 319 to 371 s each on 16 vCPUs (AMD EPYC, Intel Xeon).", "the scattering's phase shifts, for any resonances, 3 runs: 84 to 95 s each on 16 vCPUs (Intel Xeon).", "HSE06 relaxation in VASP (64 atoms): 371 s on 16 vCPUs (AMD EPYC).", "HSE06 force constants in VASP (64 atoms): 1,485 s on 16 vCPUs (AMD EPYC).", "PBEsol relaxation in VASP, 3 runs (64 atoms): 81 to 328 s each on 16 vCPUs (AMD EPYC).", "PBEsol force constants in VASP (64 atoms): 276 s on 16 vCPUs (Intel Xeon)."]}